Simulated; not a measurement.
{"formula": "C20H28CuNa2O26", "space_group": "C2/m", "property": "refractive index and optical absorption", "method": {"name": "r²SCAN+rVV10 by independent particles, moved to HSE06's gap, without excitons, local fields, phonons or spin–orbit coupling", "program": "dft", "known_error": "We have no test on magnets, and in our tests on 54 other crystals with direct gaps over 1.2 eV, it missed the refractive index measured below the gap by 3% on average."}, "notes": ["The onsets share the error of HSE06's gap. In our tests on nine magnetic oxides of copper, HSE06's gap was always wider than the measured one, by 1.4 eV on average.", "The remaining notes are on the crystal's structure and ground state.", "r²SCAN binds monovalent Cu in oxides too weakly against divalent Cu and the metal, by about 0.1 eV for each Cu atom in our test against measurement. So it makes Cu₂O unstable against CuO and Cu, though the real one is stable.", "Without a U, the gap in r²SCAN+rVV10 of a compound with moments on an open d shell can be several times too narrow.", "r²SCAN+rVV10 can choose the wrong magnetic order, or give one to a crystal that really has none."], "caution": "Some of these results are doubtful; see the notes after them.", "values": {"refractive_index_at_long_wavelengths": 1.61, "electronic_permittivity": 2.61, "refractive_index_at_589_nm": 1.64, "refractive_index_at_589_nm_by_polarisation": {"at 25° from a": 1.44, "at 38° from c": 1.71, "along b": 1.74}, "birefringence_at_long_wavelengths": 0.281, "birefringence_at_589_nm": 0.299, "abbe_number": 38, "onset_of_direct_absorption_at_1_per_μm_eV": 5.45, "onset_above_band_gap_eV": 1.87, "onset_of_direct_absorption_at_10_per_μm_eV": 5.53, "direct_absorption_at_589_nm_per_μm": 0, "efficiency_of_an_ideal_solar_cell_0.5_μm_thick_by_direct_absorption_percent": 0.0}, "structure": {"cell": {"a": 7, "b": 20.275, "c": 10.28, "beta": 103.08}, "sites": [["Na", "4i", 0.3178, 0, 0.3288], ["Cu", "2a", 0, 0, 0], ["H", "4h", 0, 0.1271, 0.5], ["H", "4h", 0, 0.3671, 0.5], ["H", "8j", 0.0741, 0.3757, 0.0683], ["H", "8j", 0.0811, 0.1262, 0.0664], ["H", "8j", 0.0945, 0.0386, 0.7604], ["H", "8j", 0.1452, 0.4611, 0.949], ["H", "8j", 0.1915, 0.2481, 0.1625], ["H", "8j", 0.2214, 0.4618, 0.3985], ["C", "4h", 0, 0.1804, 0.5], ["C", "4h", 0, 0.3139, 0.5], ["C", "8j", 0.1052, 0.718, 0.6137], ["C", "8j", 0.1067, 0.2123, 0.6132], ["C", "8j", 0.2058, 0.3294, 0.7214], ["C", "8j", 0.2134, 0.1657, 0.7208], ["O", "4g", 0, 0.0974, 0], ["O", "4g", 0, 0.4057, 0], ["O", "4i", 0.0218, 0, 0.7789], ["O", "4i", 0.2861, 0, 0.0778], ["O", "4i", 0.3312, 0, 0.5643], ["O", "8j", 0.1935, 0.1937, 0.1655], ["O", "8j", 0.1901, 0.3111, 0.1682], ["O", "8j", 0.1929, 0.3888, 0.7013], ["O", "8j", 0.2046, 0.1056, 0.6972]], "relaxed_in": "r²SCAN+rVV10", "starting_structure": "a measured one from the Crystallography Open Database"}, "ground_state": {"method": "r²SCAN+rVV10", "program": "dft", "energy_above_hull_meV_per_atom": 95, "magnetic_order": "ferromagnetic", "kind_of_order_is_decided_in_this_method": false}, "notes_on_the_results": {"notes": ["Every transition is moved up by 2.24 eV, which makes the least direct gap 3.57 eV, as in HSE06. That is also its band gap.", "The transition across r²SCAN+rVV10's least direct gap, at Γ, is forbidden or nearly so: its Kane energy 2|p|²/m is under 0.01 eV. The first transition at that point whose mean Kane energy is 1 eV or more lies 1.98 eV higher.", "Direct absorption that is under 1 per μm, but can still matter in a thick piece, begins at the least direct gap of 3.57 eV.", "Some polarisation reaches 1 per μm at 5.12 eV, but from 5.18 to 5.41 eV none does, and only at 5.77 eV do they all. The first polarisation lies along b and the last at 35° from a, 90° apart. In between, the strongest absorption falls back to 0.33 per μm, at 5.33 eV.", "Up to 11 eV, the mean ε₂, smoothed by 0.1 eV, has 6 peaks, of which the lowest in energy and the most prominent are 1.3 at 5.6 eV, 4.8 at 6.2 eV, 1.9 at 7.3 eV and 2.8 at 9.6 eV.", "The shift exceeds the gap that it corrects, so the strength of the absorption near the edge is uncertain. Where that absorption is strong, the index is uncertain too, even at long wavelengths. In a magnet one shift for all transitions is crude, and those within an ion's own shell, which colour many such crystals, are missing. Local fields would lower the index and the absorption most for light polarised perpendicular to its chains.", "A weaker band lies below the main absorption, and the onset at 1 per μm may be either's.", "The remaining notes are on the crystal's structure and ground state.", "Its volume ends 6% smaller than in the measured structure from which it began. The calculation leaves out thermal and zero-point expansion.", "The magnetic order is undecided, since the lowest states are too close to rank with confidence."]}, "run_times": {"this_property": ["HSE06 single point with band energies (77 atoms, 10 k-points, bands at 5 k-points, spin-polarised): 70 s on 32 vCPUs (AMD EPYC).", "r²SCAN+rVV10 single point with independent-particle optics (77 atoms, 80 k-points, 40-point k-mesh for the optics, 329 bands, k·p interpolation between the k-points, spin-polarised): 3.6 min on 16 vCPUs (AMD EPYC).", "r²SCAN+rVV10 single point with independent-particle optics (77 atoms, 80 k-points, 1 k-point for the optics, 91 empty bands, spin-polarised): 2.7 min on 16 vCPUs (AMD EPYC).", "Together these used 2.3 vCPU-hours."]}}